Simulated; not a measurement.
{"formula": "CaAg2GeF8", "space_group": "P2/m", "property": "orbital make-up of the electronic states", "method": {"name": "r²SCAN, with Löwdin's projections of the states", "program": "our DFT code", "known_error": "In our tests on 61 crystals, our DFT code and VASP agreed within 0.05 eV on a centre and 1 point on a share nine times in ten, but another choice of orbitals often changes a share by 10 to 60% of itself, and typically moves a centre by 0.1 eV, or by 0.3 for an early metal's d and 0.7 for a metal's p."}, "notes": ["Our DFT code projects the states on free atoms' orbitals, made orthogonal by Löwdin's method, and our own script averages over energy, so counts and shares are approximate.", "A shell's centre is the mean energy of the middle 80% of its filled states, over all its element's atoms, and its marks are the means around their 10% and 90% points. Its count includes its share of the bonds, so a formally empty shell has one too.", "What a shell has below the lowest energy that is counted, as in the 2s bands of N, O and F, is left out, so its count can be short.", "Energies are from the valence-band top, and states are counted down to −12 eV, or −17 for Ge 4s. A shell may have gaps between its marks, so its centre is a mean and needn't be a level. Weight in a distant band can pull a mark far out, and the centre too.", "The shares of the highest filled and the lowest empty state are means over any states that are degenerate with them. Those within 0.3 eV can differ, since a flatter band nearby can outweigh that state.", "The empty d shell of Ca is projected on for the shares, and not for the counts.", "The d shell of Ca is wide enough to take in part of the neighbours' states, so its weight in the filled states can be too high.", "The remaining notes are on the crystal's structure and ground state.", "r²SCAN puts Cu's and Ag's filled d levels too high, so such a compound's gap is typically 1 to 2 eV too narrow, and can close."], "caution": "Some of these results are doubtful; see the notes after them.", "values": {"filled_shells": {"Ag 4d": {"electrons_per_atom": 9.9, "centre_eV": -0.97, "lower_mark_eV": -2.6, "upper_mark_eV": -0.3}, "Ge 4s": {"electrons_per_atom": 0.5, "centre_eV": -9.65, "lower_mark_eV": -9.7, "upper_mark_eV": -9.3}, "Ge 4p": {"electrons_per_atom": 0.7, "centre_eV": -6.94, "lower_mark_eV": -7.1, "upper_mark_eV": -5.5}, "F 2p": {"electrons_per_atom": 5.7, "centre_eV": -4.44, "lower_mark_eV": -6.7, "upper_mark_eV": -2.8}}, "shares_within_0.3_eV_of_the_valence_band_top_percent": {"Ag 4d": 77, "F 2p": 21, "the rest": 1}, "shares_within_0.3_eV_of_the_conduction_band_bottom_percent": {"Ge 4s": 10, "F 2p": 7, "Ag 4d": 1, "Ca 3d": 1, "the rest": 81}, "shares_of_the_highest_filled_state_percent": {"Ag 4d": 75, "F 2p": 24}, "shares_of_the_lowest_empty_state_percent": {"Ge 4s": 10, "F 2p": 5, "Ag 4d": 1, "Ca 3d": 1, "the rest": 83}}, "structure": {"cell": {"a": 4.639, "b": 6.728, "c": 5.682, "beta": 93.51}, "sites": [["Ag", "2i", 0, 0.2645, 0], ["Ca", "1g", 0.5, 0, 0.5], ["Ge", "1h", 0.5, 0.5, 0.5], ["F", "2m", 0.119, 0, 0.2562], ["F", "2n", 0.1779, 0.5, 0.312], ["F", "4o", 0.3626, 0.3023, 0.6807]], "relaxed_in": "r²SCAN", "starting_structure": "a calculated one from the Alexandria database"}, "ground_state": {"method": "r²SCAN", "program": "our DFT code", "energy_above_hull_meV_per_atom": 81, "magnetic_order": "none"}, "notes_on_the_results": {"notes": ["The rest of the states lies in shells that aren't named, such as most elements' outer s, or in no orbital, as between the atoms. At the conduction-band bottom it is so large that the named shells are a poor description. Most metals' empty p shells aren't projected on, so their neighbours' counts and shares take in part of that weight."]}, "run_times": {"this_property": ["Our DFT code, r²SCAN single point with density of states, 2 runs (12 atoms, 120 k-points, 1,080-point k-mesh for the density of states): 23 s each on 16 vCPUs (AMD EPYC).", "Of these, the runs added for the analysis of the shells (methods run: r²SCAN) used 6.1 vCPU-minutes.", "Of these, the runs added for the analysis of the band edges (methods run: r²SCAN) used 6.1 vCPU-minutes.", "A calculation may also rest on runs that weren't added for it."]}}